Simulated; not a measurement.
{"formula": "MgRh2In", "space_group": "Fm-3m", "property": "optical response and colour of a metal", "method": {"name": "r²SCAN", "program": "dft", "known_error": "In our tests on 21 metals, its reflectance near 633 nm missed the measured one by 4 percentage points in the median, but by 19 to 28 in copper, TiN and AuAl₂, and in an earlier test by 38 in VN."}, "notes": ["The spectrum is that of independent particles, without local fields or spin–orbit coupling. The free electrons' damping isn't calculated, but taken as 0.1 eV. The transitions between bands are smeared by 0.1 eV, and their lifetimes, which would smooth peaks and dips, are left out.", "A reflectance is a flat surface's at normal incidence, and the colour is that of its mirror reflection in daylight. They and ε are means over polarisations. The film is free-standing and has that mean ε, and the sunlight is AM1.5G. The sphere is far smaller than the wavelength, and a value for a range is a mean over photon energy.", "The lowest plasmon is taken as the first energy at which ε₁ rises through zero with an ε₂ under 2, or under 5 if that zero is sharp. The strongest peak of energy loss can lie far higher. Over 8 eV ε₁ often grazes zero, so the plasmon can be many eV wide, and another zero could have counted. Its energy hasn't been tested against measurement."], "structure": {"cell": {"a": 6.292}, "sites": [["Mg", "4a", 0, 0, 0], ["Rh", "8c", 0.25, 0.25, 0.25], ["In", "4b", 0.5, 0.5, 0.5]], "relaxed_in": "r²SCAN", "starting_structure": "a calculated one from the Open Quantum Materials Database"}, "values": {"unscreened_plasma_energy_of_free_electrons_eV": 5.59, "lowest_plasmon_eV": 14.55, "interband_onset_eV": null, "reflectance_percent": {"450 nm": 51, "550 nm": 55, "633 nm": 54, "650 nm": 54}, "permittivity_at_633_nm": {"ε1": -2.1, "ε2": 18}, "interband_ε2": {"0.5 eV": 15, "0.75 eV": 18, "1 eV": 18, "1.25 eV": 19, "1.5 eV": 20, "2 eV": 17, "3 eV": 9.8, "5 eV": 7.1}, "plasmonic_quality_−ε1/ε2_at_633_nm": 0.12, "colour_CIELAB": {"L*": 78, "a*": 1, "b*": 3, "C*": 3}, "sunlight_absorbed_by_an_opaque_piece_percent": 41, "daylight_through_a_10_nm_film_percent": 29, "absorption_of_a_small_sphere_in_water_um2_per_um3": {"400 to 700 nm": 20, "700 to 1350 nm": 7.0}, "mean_interband_ε2_from_800_to_2500_nm": 18}, "ground_state": {"method": "r²SCAN", "program": "dft", "energy_above_hull_meV_per_atom": 0, "magnetic_order": "none"}, "notes_on_the_results": {"notes": ["The mean ε₁ first rises through zero at 4.08 eV, but with an ε₂ of 4.7 that is too damped to count as a plasmon. With such a loss a zero counts only if its width is under a fifth of its energy, and this one's width is 1.59 eV. The lowest zero that is sharp, or has little loss, is the plasmon at 14.55 eV.", "Up to 8 eV, the mean ε₂ of the transitions between bands has local peaks of 20 at 1.4 eV and 9.3 at 4.7 eV. It is already over 1 at 0.3 eV, the lowest energy that is looked at, so no onset is given. A clear window, in which it stays under 1 just above the plasmon, is looked for only where the plasmon lies under 5 eV.", "Between 0.5 and 5 eV, a small sphere of it in water absorbs with its most prominent peak at 3.92 eV, where its cross-section for each volume is 63 μm² per μm³ and ε is −0.81 + 5.2i. The sphere's plasmon needs ε₁ near −3.5 and a small ε₂."]}, "run_times": {"this_property": ["r²SCAN single point with independent-particle optics (4 atoms, 1,024 k-points, 30 empty bands, k·p interpolation between the k-points): 47 s on 4 vCPUs (AMD EPYC)."]}}